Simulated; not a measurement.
{"formula": "FeSe2", "space_group": "Pa-3", "property": "Seebeck coefficient against doping and temperature", "of": {"carriers": "electrons"}, "method": {"name": "Boltzmann equation at a constant relaxation time, on r²SCAN's bands with spin–orbit coupling", "program": "The DFT code and BoltzTraP2 26.3.1", "known_error": "In our tests on 18 doped crystals with gaps under 1 eV in r²SCAN, it missed 76 measured coefficients by 24 μV/K in the median, and nine in ten by under 100."}, "notes": ["BoltzTraP2 interpolated the bands from 36 k-points that symmetry leaves distinct, and misses further points near the edges by about 3 meV.", "The undoped values hang on the gap, and the coefficient above all on the assumption that electrons and holes have the same relaxation time. At 300 K they hold only for a perfect crystal, since a real one's defects can outnumber so few carriers. At 300 K the coefficient can be tens of μV/K off, since the sums count no state over 18 kT from the Fermi level.", "Each mass is that of one parabolic band with as many electrons and the same conductivity or Seebeck coefficient. Those are of the electrons alone, and count the undoped crystal's own among them.", "While one sign of carrier conducts, the coefficient depends on how the relaxation time changes with energy, and not on its length. The second set of values has scattering in proportion to the density of states, which in doped crystals missed measurements by more, nearly always falling short, and sometimes had the wrong sign.", "The highest power factor is sought among the dopings of 10¹⁷ to 10²¹ per cm³ that give the coefficient the carriers' own sign, and leave the Fermi level within 0.5 eV of the gap.", "Doping only moves the Fermi level in the static crystal's bands, which is crude at 10²¹ per cm³. Phonon drag and polarons are left out, and whether the crystal can be so doped or so heated isn't calculated.", "The remaining notes are on the crystal's structure and ground state.", "A real form can lie above another if it is made at high pressure or temperature. DFT can also misrank two forms, as r²SCAN puts rutile above anatase, and hcp Co above bcc."], "caution": "Some of these results are doubtful; see the notes after them.", "structure": {"cell": {"a": 5.771}, "sites": [["Fe", "4a", 0, 0, 0], ["Se", "8c", 0.3775, 0.3775, 0.3775]], "relaxed_in": "r²SCAN", "starting_structure": "a calculated one from the Materials Project"}, "values": {"net_doping_per_cm3": [1e+18, 1e+19, 1e+20, 1e+21], "seebeck_coefficient_microvolt_per_K": {"300 K": [-352, -168, -51, null], "600 K": [-297, -242, -98, null], "900 K": [-203, -198, -135, null]}, "seebeck_coefficient_with_scattering_by_density_of_states_microvolt_per_K": {"300 K": [-296, -120, -20, null], "600 K": [-262, -187, -47, null], "900 K": [-162, -151, -73, null]}, "conductivity_over_relaxation_time_1e18_per_ohm_m_s": {"300 K": [0.079, 0.76, 6.1, null], "600 K": [0.31, 0.77, 5.8, null], "900 K": [1.7, 2.0, 5.6, null]}, "undoped_seebeck_coefficient_microvolt_per_K": {"300 K": -635, "600 K": -300, "900 K": -203}, "undoped_seebeck_coefficient_with_scattering_by_density_of_states_microvolt_per_K": {"300 K": -648, "600 K": -273, "900 K": -164}, "undoped_conductivity_over_relaxation_time_1e18_per_ohm_m_s": {"300 K": 0.0013, "600 K": 0.28, "900 K": 1.7}, "undoped_carriers_of_each_sign_per_cm3": {"300 K": 1.6e+16, "600 K": 3.8e+18, "900 K": 2.8e+19}, "fermi_level_above_the_conduction_band_bottom_eV": {"300 K": [-0.04, 0.04, 0.2, null], "600 K": [-0.06, 0.0, 0.19, null], "900 K": [0.01, 0.03, 0.16, null]}, "conductivity_mass_in_electron_masses": {"300 K": [0.36, 0.37, 0.46, null], "600 K": [0.4, 0.41, 0.48, null], "900 K": [0.47, 0.47, 0.53, null]}, "seebeck_mass_in_electron_masses": {"300 K": [0.33, 0.34, 0.37, null], "600 K": [0.35, 0.35, 0.38, null], "900 K": [0.37, 0.37, 0.39, null]}, "highest_power_factor_over_relaxation_time_1e10_W_per_m_K2_s": {"300 K": 2.2, "600 K": 6.0, "900 K": 10}, "doping_at_that_power_factor_per_cm3": {"300 K": 2e+19, "600 K": 5e+19, "900 K": 1e+20}, "seebeck_coefficient_at_that_power_factor_microvolt_per_K": {"300 K": -137, "600 K": -137, "900 K": -135}, "gap_of_these_bands_eV": 0.45}, "ground_state": {"method": "r²SCAN", "program": "dft", "energy_above_hull_meV_per_atom": 52, "magnetic_order": "none"}, "notes_on_the_results": {"notes": ["The undoped crystal's own electrons and holes change the coefficient by 10 μV/K or more up to 10¹⁹ per cm³ at 600 K and up to 10¹⁹ at 900 K, and the second set's often at heavier doping and lower temperature too. Those values hang on the gap, and on giving electrons and holes the same relaxation time. r²SCAN usually makes a gap too narrow. HSE06 gives these bands a gap of 1.55 eV.", "The bands have a gap of 0.45 eV, against a gap of 0.46 eV without spin–orbit coupling.", "Within 0.3 eV of their bottom, the conduction bands have minima at Γ (one valley).", "A null Seebeck coefficient at one doping is where the Fermi level would lie over 0.5 eV beyond the gap, which wasn't calculated.", "The remaining notes are on the crystal's structure and ground state.", "Another structure of this formula, a measured one (COD 9017436) in space group Pnnm, lies 31 meV per atom below the crystal.", "In r²SCAN, a gap as narrow as this crystal's is often half the real one, or less."]}, "run_times": {"this_property": ["r²SCAN+SOC single point with band energies, 3 runs (12 atoms, 5×5×5 k-mesh): from 10 s (bands at 7 k-points) to 18 s (bands at 35 k-points) on 16 vCPUs (AMD EPYC), summing to 41 s.", "BoltzTraP2, band interpolation and Boltzmann transport (12 atoms, 16 bands, 36 irreducible k-points): 6 s on 4 vCPUs (AMD EPYC).", "BoltzTraP2, band interpolation and search for valleys (12 atoms, 16 bands, 36 irreducible k-points): 2 s on 4 vCPUs (AMD EPYC).", "Together these used 11 vCPU-minutes."]}}